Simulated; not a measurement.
{"material": "Ir on InP(001)", "family": "semiconductors under one contact", "design": {"semiconductor": "InP", "face": "(001)", "contact": "Ir"}, "name": "Ir on InP(001)", "semiconductor": "InP", "semiconductor_face": "(001)", "contact": "Ir", "contact_structure": "fcc", "contact_space_group": "Fm-3m", "spin": "none, so any magnetic order is left out", "terminating_element": null, "segregated_element": null, "method": "Periodic cells of alternating semiconductor and contact, each with two interfaces and its own orientation of the contact, which takes the strain. The learned potential PET-MAD chose each cell's endings and arrangement. Our DFT code then relaxed all but the semiconductor's middle in r²SCAN (PAW, 480 eV). A barrier joins r²SCAN's Fermi level to the bulk's HSE06 band edges through the electrostatic potential in that middle, with spin–orbit coupling in the valence edge. It and the interface energy are means of the cell's two interfaces. The interface energy is against the bulk semiconductor and the strained contact, whose strain energy is the learned potential's, at the chemical potentials given, which are in the middle of any range that is left free, and against the pure element for any added atoms. That with no reservoir has each cell at the potentials that favour it least, of those that the two crystals allow. A relaxation has settled once its forces are under 0.12 eV/Å and the next step promises under 0.03 eV, or once they are under 0.35 eV/Å and two steps have gained under 0.03 eV.", "check_against_measurements": {"summary": "The calculated electron barriers were compared with 84 published values, for cleanly laid metals and a few silicides on 16 semiconductors, and their difference between two semiconductors under one contact was 0.42 eV off (root mean square), or 0.38 eV without two partly finished cases. Diamond, SiC, GaN and ZnO were then set aside, as their barriers had been 0.6 to 1.2 eV off in separate checks of changing the contact, and on the other eleven it was 0.30 eV off, against 0.58 eV for predicting none, with barriers that were 0.16 eV too low on average, and nearly 0.4 eV on ZnS, ZnTe and CdTe. The difference between two contacts on one III–V crystal was worse than predicting none, and so was that between two nitrides or other such compounds on Si or Ge. On Ge, counting a later comparison, six of the seven contacts that were calculated under 0.35 eV measure 0.49 to 0.60. The ordered alloys, InAs, GaSb, AlSb, AlP, BP, BAs, BeTe, CdSe, the polar faces of CdS, compound contacts on any of these but Si and Ge, hole barriers, interface energies and the effect of changing the face are unchecked.", "properties": {"electron barrier": {"bar": "missed, with an error in a change of 0.42 eV, against a bar of 0.40 and 1.50 for predicting no change, once two partly finished cases are counted", "least_change_taken_as_resolved": "0.45 eV"}}, "failed": {"a barrier's change between two contacts on one III–V crystal": "an error in a change of 0.22 eV, against a bar of 0.40 and 0.17 for predicting no change", "a barrier's change between two nitrides or other such compounds on Si or Ge": "an error in a change of 0.36 eV, against a bar of 0.40 and 0.26 for predicting no change"}}, "notes": ["with one cell, the barrier is that of the arrangement found, and another search could give a different one", "every interface is clean and at 0 K; the search lets the outer 3 to 4 Å of each crystal mix, which for a reactive metal can take up most or all of the contact, as that may be only 11 Å thick", "the search is short and can miss the lowest arrangement, and the barriers have no image lowering or band bending", "the k-mesh is shifted to leave out the zone's centre, so states at a band's very edge aren't sampled; a negative barrier means that the Fermi level lies in the band, and its size is rough", "VASP supplied the band edges' small steps from the k-mesh to the true extrema, and the spin–orbit shift"], "caution": "Some of these results are doubtful; see the notes after them.", "electron_barrier_eV": 0.59, "hole_barrier_eV": 0.75, "hse06_band_gap_eV": 1.34, "interface_energy_J_per_m2": 0.4, "interface_energy_with_no_reservoir_J_per_m2": 0.57, "values_are": "means over the cells", "cells_without_a_result": 0, "barrier_standard_error_eV": 0.14, "barrier_standard_error_is": "from the 0.14 eV by which such a contact's cells usually scatter", "chemical_potentials_against_the_elements_eV": {"In": -0.38, "P": -0.38, "Ir": 0.0}, "cells": [{"contact_face": "(100)", "contact_strains_percent": [2.4, 2.4], "area_angstrom2": 69.7, "formula": "In33Ir58P37", "electron_barrier_eV": 0.59, "hole_barrier_eV": 0.75, "interface_energy_J_per_m2": 0.4, "rough_electron_barriers_at_the_semiconductors_upper_and_lower_faces_from_the_field_in_its_middle_eV": [0.54, 0.64], "k_mesh": [4, 4, 1], "largest_force_eV_per_angstrom": 0.093, "relaxation_settled": true, "thickest_mixed_layer_angstrom": 0.8, "contact_atoms": 58, "contact_atoms_over_3.6_angstrom_from_the_semiconductors": 27, "structure_from_the_learned_potential": {"lattice_angstrom": [[8.349, 0.0, 0.0], [0.0, 8.349, 0.0], [-2.647, -1.543, 37.204]], "species": ["Ir", "Ir", "Ir", "Ir", "Ir", "Ir", "Ir", "Ir", "Ir", "P", "P", "Ir", "Ir", "Ir", "P", "Ir", "P", "P", "Ir", "Ir", "In", "In", "In", "In", "P", "P", "P", "P", "In", "In", "In", "In", "P", "P", "P", "P", "In", "In", "In", "In", "P", "P", "P", "P", "In", "In", "In", "In", "P", "P", "P", "P", "In", "In", "In", "In", "P", "P", "P", "P", "In", "In", "In", "In", "P", "P", "P", "P", "In", "In", "In", "In", "P", "P", "P", "P", "In", "In", "In", "In", "P", "P", "Ir", "Ir", "Ir", "In", "Ir", "P", "Ir", "Ir", "P", "Ir", "Ir", "Ir", "Ir", "Ir", "Ir", "Ir", "Ir", "Ir", "Ir", "Ir", "Ir", "Ir", "Ir", "Ir", "Ir", "Ir", "Ir", "Ir", "Ir", "Ir", "Ir", "Ir", "Ir", "Ir", "Ir", "Ir", "Ir", "Ir", "Ir", "Ir", "Ir", "Ir", "Ir", "Ir", "Ir", "Ir"], "cartesian_positions_angstrom": [[2.169, 6.186, -15.004], [4.972, 6.224, -14.883], [4.917, 0.582, -14.797], [7.723, 6.219, -14.873], [4.96, 3.438, -14.814], [7.761, 0.595, -14.788], [7.784, 3.493, -14.767], [2.225, 3.492, -14.749], [2.148, 0.554, -14.634], [2.103, 7.194, -13.014], [3.872, 4.252, -12.894], [6.251, 4.796, -12.916], [6.322, 1.911, -12.77], [0.811, 2.097, -12.837], [4.756, 0.211, -12.532], [3.497, 2.044, -12.828], [0.089, 4.199, -12.596], [7.908, 0.249, -12.513], [4.125, 6.417, -12.227], [0.092, 6.428, -12.197], [6.253, 6.243, -10.457], [2.151, 2.032, -10.478], [6.204, 2.162, -10.204], [2.134, 6.24, -10.318], [6.255, -0.02, -8.872], [2.093, 4.095, -8.903], [6.252, 4.242, -8.791], [2.096, 8.373, -8.872], [4.135, 4.168, -7.367], [4.169, 8.352, -7.39], [0.033, 4.164, -7.382], [0.006, 8.358, -7.406], [4.168, 6.264, -5.904], [4.174, 2.08, -5.893], [0.007, 6.265, -5.915], [0.002, 2.081, -5.898], [6.262, 2.087, -4.428], [6.262, 6.262, -4.428], [2.087, 2.087, -4.428], [2.087, 6.262, -4.428], [6.262, 4.174, -2.952], [6.262, 0.0, -2.952], [2.087, 4.174, -2.952], [2.087, 0.0, -2.952], [0.0, 8.349, -1.476], [0.0, 4.174, -1.476], [4.174, 8.349, -1.476], [4.174, 4.174, -1.476], [0.0, 2.087, 0.0], [0.0, 6.262, 0.0], [4.174, 2.087, 0.0], [4.174, 6.262, 0.0], [2.087, 6.262, 1.476], [2.087, 2.087, 1.476], [6.262, 6.262, 1.476], [6.262, 2.087, 1.476], [2.087, 0.0, 2.952], [2.087, 4.174, 2.952], [6.262, 0.0, 2.952], [6.262, 4.174, 2.952], [4.174, 4.174, 4.428], [4.174, 8.349, 4.428], [0.0, 4.174, 4.428], [0.0, 0.0, 4.428], [4.204, 6.261, 5.847], [4.191, 2.09, 5.928], [-0.035, 6.259, 5.886], [-0.016, 2.087, 5.954], [6.247, 2.084, 7.487], [6.232, 6.257, 7.384], [2.101, 2.117, 7.419], [2.105, 6.246, 7.254], [2.147, 8.283, 8.764], [2.174, 4.256, 8.824], [6.245, 4.218, 8.929], [6.206, 8.297, 8.928], [0.098, 7.942, 10.213], [0.09, 4.66, 10.243], [4.084, 7.871, 10.411], [4.185, 4.466, 10.467], [7.86, 2.152, 11.445], [2.462, 1.987, 11.575], [8.194, 6.369, 12.369], [4.12, 6.213, 12.617], [0.896, 3.527, 12.716], [6.358, 0.142, 12.744], [0.853, 0.692, 12.824], [6.249, 5.297, 12.848], [3.751, 3.317, 12.922], [3.675, 0.55, 12.915], [1.933, 5.719, 12.934], [6.443, 3.068, 12.979], [2.328, 7.368, 14.671], [7.846, 4.737, 14.806], [5.118, 4.751, 14.844], [2.291, 1.866, 14.831], [5.072, 1.861, 14.859], [7.871, 1.856, 14.879], [7.891, 7.472, 14.884], [2.306, 4.594, 14.901], [5.088, 7.449, 14.926], [6.477, 3.277, 16.694], [6.49, 0.51, 16.698], [6.515, 6.08, 16.732], [3.718, 3.222, 16.764], [3.679, 0.491, 16.704], [3.679, 6.048, 16.74], [0.902, 3.236, 16.722], [0.969, 0.455, 16.675], [0.935, 6.046, 16.687], [5.113, 1.854, 18.615], [5.103, 7.446, 18.614], [5.088, 4.681, 18.614], [2.308, 1.852, 18.603], [2.289, 7.435, 18.65], [2.305, 4.657, 18.579], [7.89, 1.875, 18.64], [7.876, 7.446, 18.612], [7.873, 4.659, 18.63], [3.71, 0.484, 20.51], [3.702, 6.096, 20.55], [3.71, 3.227, 20.525], [0.912, 0.491, 20.537], [0.926, 6.094, 20.511], [0.97, 3.247, 20.496], [6.48, 0.486, 20.554], [6.457, 6.089, 20.524], [6.456, 3.221, 20.493]]}, "structure_relaxed_in_r2scan": {"lattice_angstrom": [[8.349, 0.0, 0.0], [0.0, 8.349, 0.0], [-2.67, -1.542, 37.213]], "species": ["Ir", "Ir", "Ir", "Ir", "Ir", "Ir", "Ir", "Ir", "Ir", "P", "P", "Ir", "Ir", "Ir", "P", "Ir", "P", "P", "Ir", "Ir", "In", "In", "In", "In", "P", "P", "P", "P", "In", "In", "In", "In", "P", "P", "P", "P", "In", "In", "In", "In", "P", "P", "P", "P", "In", "In", "In", "In", "P", "P", "P", "P", "In", "In", "In", "In", "P", "P", "P", "P", "In", "In", "In", "In", "P", "P", "P", "P", "In", "In", "In", "In", "P", "P", "P", "P", "In", "In", "In", "In", "P", "P", "Ir", "Ir", "Ir", "In", "Ir", "P", "Ir", "Ir", "P", "Ir", "Ir", "Ir", "Ir", "Ir", "Ir", "Ir", "Ir", "Ir", "Ir", "Ir", "Ir", "Ir", "Ir", "Ir", "Ir", "Ir", "Ir", "Ir", "Ir", "Ir", "Ir", "Ir", "Ir", "Ir", "Ir", "Ir", "Ir", "Ir", "Ir", "Ir", "Ir", "Ir", "Ir", "Ir", "Ir", "Ir"], "cartesian_positions_angstrom": [[2.179, 6.206, -15.048], [4.977, 6.225, -14.901], [4.932, 0.577, -14.81], [7.734, 6.227, -14.888], [4.958, 3.432, -14.825], [7.774, 0.584, -14.799], [7.785, 3.487, -14.792], [2.226, 3.517, -14.725], [2.155, 0.52, -14.625], [2.1, 7.129, -13.014], [3.868, 4.265, -12.918], [6.254, 4.777, -12.94], [6.328, 1.907, -12.786], [0.791, 2.099, -12.878], [4.758, 0.203, -12.539], [3.513, 2.041, -12.853], [0.09, 4.218, -12.631], [7.905, 0.246, -12.51], [4.125, 6.408, -12.235], [0.092, 6.425, -12.187], [6.244, 6.249, -10.478], [2.142, 2.039, -10.514], [6.194, 2.16, -10.193], [2.133, 6.251, -10.31], [6.251, -0.03, -8.874], [2.094, 4.097, -8.919], [6.251, 4.255, -8.808], [2.091, 8.388, -8.883], [4.134, 4.164, -7.37], [4.161, 8.36, -7.39], [0.036, 4.16, -7.388], [0.006, 8.363, -7.405], [4.166, 6.266, -5.91], [4.176, 2.083, -5.892], [0.007, 6.265, -5.922], [-0.001, 2.083, -5.899], [6.262, 2.087, -4.428], [6.262, 6.262, -4.428], [2.087, 2.087, -4.428], [2.087, 6.262, -4.428], [6.262, 4.174, -2.952], [6.262, 0.0, -2.952], [2.087, 4.174, -2.952], [2.087, 0.0, -2.952], [0.0, 8.349, -1.476], [0.0, 4.174, -1.476], [4.174, 8.349, -1.476], [4.174, 4.174, -1.476], [0.0, 2.087, 0.0], [0.0, 6.262, 0.0], [4.174, 2.087, 0.0], [4.174, 6.262, 0.0], [2.087, 6.262, 1.476], [2.087, 2.087, 1.476], [6.262, 6.262, 1.476], [6.262, 2.087, 1.476], [2.087, 0.0, 2.952], [2.087, 4.174, 2.952], [6.262, 0.0, 2.952], [6.262, 4.174, 2.952], [4.174, 4.174, 4.428], [4.174, 8.349, 4.428], [0.0, 4.174, 4.428], [0.0, 0.0, 4.428], [4.215, 6.262, 5.856], [4.195, 2.088, 5.924], [-0.019, 6.258, 5.898], [-0.012, 2.084, 5.954], [6.25, 2.075, 7.472], [6.244, 6.26, 7.39], [2.107, 2.103, 7.407], [2.123, 6.238, 7.272], [2.17, 8.28, 8.785], [2.204, 4.233, 8.834], [6.259, 4.208, 8.923], [6.223, 8.301, 8.947], [0.113, 7.965, 10.228], [0.106, 4.615, 10.235], [4.104, 7.886, 10.447], [4.212, 4.421, 10.501], [7.834, 2.169, 11.49], [2.465, 1.972, 11.578], [8.166, 6.334, 12.336], [4.072, 6.203, 12.618], [0.924, 3.508, 12.75], [6.372, 0.171, 12.778], [0.848, 0.692, 12.837], [6.2, 5.303, 12.797], [3.743, 3.301, 12.978], [3.682, 0.548, 12.962], [1.893, 5.737, 12.967], [6.438, 3.109, 13.014], [2.292, 7.369, 14.69], [7.868, 4.712, 14.846], [5.122, 4.754, 14.839], [2.284, 1.877, 14.829], [5.058, 1.862, 14.879], [7.871, 1.872, 14.895], [7.87, 7.468, 14.891], [2.286, 4.637, 14.928], [5.071, 7.448, 14.92], [6.458, 3.266, 16.708], [6.474, 0.51, 16.711], [6.503, 6.076, 16.73], [3.695, 3.235, 16.755], [3.651, 0.488, 16.717], [3.668, 6.059, 16.746], [0.89, 3.24, 16.735], [0.943, 0.473, 16.708], [0.914, 6.063, 16.707], [5.094, 1.858, 18.614], [5.087, 7.452, 18.607], [5.078, 4.684, 18.619], [2.298, 1.851, 18.614], [2.289, 7.448, 18.643], [2.293, 4.656, 18.6], [7.865, 1.87, 18.639], [7.866, 7.446, 18.625], [7.852, 4.669, 18.649], [3.708, 0.495, 20.527], [3.692, 6.101, 20.548], [3.694, 3.231, 20.518], [0.893, 0.488, 20.538], [0.935, 6.101, 20.517], [0.952, 3.226, 20.495], [6.479, 0.489, 20.559], [6.436, 6.104, 20.523], [6.439, 3.208, 20.505]]}}], "notes_on_the_results": {"notes": ["in cell 1 the two interfaces together are rich in the semiconductor's anions, as the search could choose among a face's endings and add atoms; a real contact with fewer to draw on could have another barrier", "the search could add or remove atoms at the chemical potentials given, as if from a reservoir, and the interface energy includes what that gained; had the two crystals been their only source, with pure elements left over, the same cells would give 0.57 J/m², or less if those elements reacted in turn"]}, "run_times": ["structure search with the learned potential PET-MAD, 5 runs (128 to 204 atoms): 716 to 1,288 s each on 16 vCPUs (AMD EPYC, Intel Xeon).", "r²SCAN relaxation in our DFT code (128 atoms): 143 s on 16 vCPUs (Intel Xeon).", "r²SCAN single point in our DFT code (128 atoms): 676 s on 16 vCPUs (Intel Xeon)."]}